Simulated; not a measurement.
{"material": "amorphous Hf₂Si₂O₅N₂", "defect": "Ta in place of Hf", "method": "These results are calculated by density functional theory, in the hybrid HSE06 unless a key names another functional. The film is modelled by 6 periodic cells, with no surface, which were chosen from 12 for a low energy, a wide gap and few dangling bonds. First the learned potential PET-MAD-S 1.6 quenched them from the melt at about 70 K/ps, with springs to keep hot anions from pairing. r²SCAN then aged each by keeping whichever of over 100 local disturbances lowered it, and r²SCAN+rVV10 relaxed it to zero stress. Plain r²SCAN then relaxed its atoms once more. Each site is a random Hf atom of a cell. The film only relaxes about the defect, and isn't melted or annealed with it, so an impurity that was there during growth may be bonded otherwise. Our plane-wave PAW DFT code relaxed each charge at fixed volume and spin, first in r²SCAN (500 eV) from distorted starts and from the neighbouring charges' structures, and then in HSE06 (450 eV) from the best of those, at Γ. Spin–orbit coupling and zero-point motion are left out. Charged cells have Kumagai and Oba's correction, and vertical levels that of Gake et al., both in our own code, with the film's dielectric constants from perturbation theory in r²SCAN, at Γ in one to three of its cells.", "known_error": "In our tests, mostly on vacancies, H and main-group guests in oxides and nitrides, a site's thermodynamic level in HSE06 moved by 0.05 eV in VASP at the same structures (root mean square), by 0.2 in a cell four times as large, and by 0.2 with 60% more starts, which moved a mean of six sites by 0.1. Most hardly moved, and a few by 1 eV or more. Those starts moved HSE06's vertical levels by 0.4 eV, and formation energies in both HSE06 and r²SCAN by 0.2, apart from two sites in Si₃N₄. Where we compared them, HSE06's gaps of such cells lay from about 1.5 eV under measured ones (SiO₂ and AlN) to about 1 over (Nb₂O₅), so whether a level near an edge is in a real film's gap isn't settled.", "check_against_measurements": "We found no measured level of an identified defect in an amorphous nitride. In HSE06, eleven vertical levels in amorphous oxides were 0.9 eV from measured absorption, photoemission and detrapping energies (root mean square), which misses our bar of 0.6, though an absorption also has the attraction that these leave out. The error in a change was 1.2 eV, against 2.1 for predicting none. HSE06's thermodynamic levels in two silicate glasses failed against redox potentials in melts: under 80% of pairs were in order, and changes were worse than predicting none. A melt compensates each charge and these cells don't, and the errors follow the defect's charge, by about 1 eV for each unit.", "definitions": "A level is the Fermi level at which two relaxed charges are equal in energy, whatever barrier lies between them. A vertical level keeps the atoms of its first charge, and has no attraction between electron and hole. Each method's edges are its own highest filled and lowest empty levels of the same cell with nothing added. They can be tail states, and they and the film's own traps can lie on the miscoordinated atoms that a fast quench leaves. U is the level at which a charge gains an electron less that at which it loses one. It is given only at sites where every carrier is on or beside the defect, and the spin on the Ta changes in both steps with no bond between anions made or broken, so its mean needn't be the difference of the mean levels. A carrier counts as spread if under about half of it lies in a sphere of 15 atoms' volume. So small a cell can't hold a shallow, hydrogen-like state. A state with no unpaired electron is spin-restricted. Each method has its own state of each charge, which is the lowest that it found, except that one with a spread carrier has to be 0.7 eV lower to count, and one with a carrier trapped elsewhere 0.5 eV. Charges that weren't tried can be lower, as the film itself can trap further carriers. A bond is any contact within 0.45 Å of the covalent radii's sum that no third atom bridges at over 80°. Formation energies have the Fermi level at the method's own valence edge, and exchange atoms with bcc Ta and hcp Hf. They leave out what the glass itself gained, where undoing the defect shows a gain. If the Ta held all the change, its formal valence would be the charge plus 4. An atom's spin or share is that in its Voronoi cell.", "charges_tried": ["+1", "0", "−1"], "site": "3 of 6", "place_angstrom": [9.96, 3.58, 8.81], "bonds_of_the_Hf_that_was_there_in_r2scan": "O at 1.89, O at 2.02, O at 2.11, N at 2.12, N at 2.17 Å", "the_host_cells_atoms_by_number_of_bonds_in_r2scan": {"Hf": {"5": 3, "6": 10, "7": 6, "8": 1}, "N": {"3": 8, "4": 12}, "O": {"2": 19, "3": 29, "4": 2}, "Si": {"4": 20}}, "structure_before_relaxing_made_from_the_r2scan_host": {"lattice_angstrom": [[11.173, -0.176, -0.069], [-0.179, 10.905, -0.076], [-0.07, -0.076, 11.481]], "positions_angstrom": {"Hf1": [9.82, 8.28, 0.69], "Hf2": [6.39, 10.63, 3.7], "Hf3": [3.21, 0.43, 2.74], "Hf4": [1.34, 8.07, 3.59], "Hf5": [1.79, 8.19, 10.33], "Hf6": [5.56, 7.29, 6.98], "Hf7": [5.02, 3.92, 2.46], "Hf8": [0.6, 6.17, 7.95], "Hf9": [10.5, 5.46, 2.31], "Hf10": [8.42, 5.91, 7.16], "Hf11": [3.77, 10.14, 5.66], "Hf12": [1.84, 3.45, 2.27], "Hf13": [9.34, 8.34, 8.86], "Hf14": [0.58, 10.73, 4.97], "Hf15": [7.4, 6.37, 3.82], "Hf16": [4.96, 10.08, 8.61], "Hf17": [3.8, 6.68, 1.12], "Hf18": [6.39, 7.44, 10.22], "Hf19": [0.14, 4.32, 5.33], "N20": [3.0, 10.17, 9.88], "N21": [1.26, 10.11, 2.89], "N22": [10.41, 0.23, 6.31], "N23": [4.33, 10.01, 3.67], "N24": [6.77, 5.69, 5.77], "N25": [5.77, 7.52, 0.62], "N26": [3.21, 7.57, 2.92], "N27": [-0.15, 3.75, 3.24], "N28": [8.05, 8.77, 10.76], "N29": [10.16, 4.67, 6.95], "N30": [0.41, 4.94, 9.56], "N31": [5.6, 9.84, 10.6], "N32": [5.9, 3.23, 7.0], "N33": [0.13, 6.4, 4.53], "N34": [2.65, 0.86, 4.87], "N35": [6.21, 8.26, 3.45], "N36": [6.58, 3.26, 1.05], "N37": [10.32, 7.41, 7.2], "N38": [2.17, 6.42, 11.23], "N39": [5.38, 3.5, 9.83], "O40": [4.33, 7.89, 5.35], "O41": [5.39, 3.59, 4.41], "O42": [4.85, 5.0, 0.46], "O43": [5.8, 5.7, 2.91], "O44": [6.05, 0.85, 8.27], "O45": [3.55, 0.02, 7.58], "O46": [10.53, 1.79, 8.65], "O47": [4.35, 5.33, 6.32], "O48": [3.27, 4.53, 8.61], "O49": [7.12, 5.39, 10.91], "O50": [9.33, 2.32, 4.76], "O51": [8.28, 7.71, 2.04], "O52": [7.72, 0.86, 0.13], "O53": [3.26, 2.95, 6.56], "O54": [5.73, 0.74, 5.55], "O55": [3.17, 4.92, 2.18], "O56": [9.19, 3.77, 10.67], "O57": [1.89, 7.54, 8.53], "O58": [3.61, 2.39, 2.49], "O59": [2.57, 3.73, 10.94], "O60": [8.31, -0.14, 4.65], "O61": [9.6, 10.22, 8.66], "O62": [3.36, 8.66, 0.29], "O63": [2.17, 3.65, 4.31], "O64": [8.97, 2.17, 2.0], "O65": [6.62, 1.28, 2.65], "O66": [8.96, 6.23, 9.4], "O67": [0.69, 4.64, 0.92], "O68": [8.75, 5.17, 3.04], "O69": [10.76, 0.79, 3.36], "O70": [9.62, 6.13, 0.47], "O71": [10.89, 8.16, 10.39], "O72": [1.35, 1.44, 1.63], "O73": [0.79, 2.49, 5.97], "O74": [1.96, 9.22, 5.37], "O75": [1.73, 5.15, 6.59], "O76": [4.94, 7.91, 8.85], "O77": [6.12, 5.7, 8.39], "O78": [7.99, 1.48, 6.75], "O79": [5.44, 9.36, 6.83], "O80": [8.77, 7.02, 5.28], "O81": [7.54, 7.78, 7.85], "O82": [10.33, 10.18, 1.06], "O83": [6.92, 9.84, 1.54], "O84": [10.72, 8.76, 4.64], "O85": [3.07, 1.92, 9.27], "O86": [7.95, 4.03, 8.35], "O87": [1.12, 0.15, 8.35], "O88": [0.06, 7.61, 2.02], "O89": [4.17, 0.23, 1.01], "Si90": [2.61, 0.43, 8.86], "Si91": [5.66, 4.38, 5.75], "Si92": [6.31, 4.06, 8.46], "Si93": [2.3, 2.42, 5.38], "Si94": [6.02, 4.16, 11.29], "Si95": [10.72, 0.36, 7.96], "Si96": [0.38, 0.22, 2.14], "Si97": [9.03, 0.92, 5.64], "Si98": [1.39, 4.95, 10.96], "Si99": [10.34, 7.39, 5.42], "Si100": [8.78, 5.3, 10.76], "Si101": [3.14, 4.48, 7.02], "Si102": [9.96, 2.28, 3.25], "Si103": [7.15, 10.2, -0.09], "Si104": [4.07, 10.05, -0.21], "Si105": [6.72, 8.21, 1.81], "Si106": [4.5, 8.25, 3.76], "Si107": [7.47, 1.9, 1.4], "Si108": [3.61, 3.38, 9.73], "Si109": [6.37, 1.56, 6.84], "Ta110": [9.96, 3.58, 8.81]}}, "gap_in_hse06_ev": 4.3, "gap_in_r2scan_ev": 3.34, "levels": [{"charges": "+1/0", "above_valence_edge_in_hse06_ev": 3.49, "below_conduction_edge_in_hse06_ev": 0.81, "above_valence_edge_in_r2scan_ev": 2.86}, {"charges": "0/−1", "above_valence_edge_in_hse06_ev": 3.2, "below_conduction_edge_in_hse06_ev": 1.1, "above_valence_edge_in_r2scan_ev": 2.58}, {"charges": "+1/−1", "above_valence_edge_in_hse06_ev": 3.35, "below_conduction_edge_in_hse06_ev": 0.96, "above_valence_edge_in_r2scan_ev": 2.72}], "vertical_levels": [{"from_charge": "+1", "to_charge": "0", "above_valence_edge_in_hse06_ev": 4.23, "below_conduction_edge_in_hse06_ev": 0.08}, {"from_charge": "0", "to_charge": "+1", "above_valence_edge_in_hse06_ev": 2.64, "below_conduction_edge_in_hse06_ev": 1.67}, {"from_charge": "−1", "to_charge": "0", "above_valence_edge_in_hse06_ev": 0.84, "below_conduction_edge_in_hse06_ev": 3.47}], "u_by_charge_in_hse06_ev": {"0": -0.29}, "states_in_hse06": [{"charge": "+1", "unpaired_electrons": 0, "lowest_of_the_charges_tried_at_fermi_levels": "below 3.35 eV", "formation_energy_in_r2scan_ev": -0.08, "correction_included_in_hse06_ev": 0.06, "bonds_of_the_added_Ta": "O at 1.82, O at 1.96, N at 1.99, N at 2.00, O at 2.06 Å", "unpaired_electrons_tried_in_either_method": [0], "starts": {"HSE06": 1, "r²SCAN": 7}, "largest_force_ev_per_angstrom": 0.03, "relaxed_positions_of_atoms_that_moved_over_0.15_angstrom": {"O87": [1.1, 0.29, 8.44]}}, {"charge": "0", "unpaired_electrons": 1, "carriers": "on or beside the defect", "formation_energy_in_r2scan_ev": 2.79, "bonds_of_the_added_Ta": "O at 1.83, O at 2.00, N at 2.04, N at 2.07, O at 2.08 Å", "atoms_with_most_spin": [{"atom": "Ta110", "spin": 0.48}, {"atom": "Hf8", "spin": 0.15, "from_the_added_atom_angstrom": 3.0, "bonds": "O at 1.99, O at 2.04, N at 2.06, N at 2.16, N at 2.26 Å"}], "unpaired_electrons_tried_in_either_method": [1], "starts": {"HSE06": 1, "r²SCAN": 9}, "largest_force_ev_per_angstrom": 0.018, "relaxed_positions_of_atoms_that_moved_over_0.15_angstrom": {"O46": [10.51, 1.89, 8.54]}}, {"charge": "−1", "unpaired_electrons": 0, "carriers": "on or beside the defect", "lowest_of_the_charges_tried_at_fermi_levels": "above 3.35 eV", "formation_energy_in_r2scan_ev": 5.36, "correction_included_in_hse06_ev": 0.14, "bonds_of_the_added_Ta": "O at 1.87, N at 1.95, N at 1.98, O at 2.08, Si at 2.57 Å", "other_minima": [{"uncorrected_energy_over_this_in_hse06_ev": 0.56, "unpaired_electrons": 2, "carriers": "some trapped elsewhere in the film"}], "unpaired_electrons_tried_in_either_method": [0, 2], "starts": {"HSE06": 2, "r²SCAN": 15}, "largest_force_ev_per_angstrom": 0.044, "relaxed_positions_of_atoms_that_moved_over_0.15_angstrom": {"Hf8": [0.67, 6.36, 7.68], "Hf9": [10.19, 5.08, 1.75], "Hf10": [8.36, 6.07, 7.19], "Hf13": [9.39, 8.48, 8.99], "Hf18": [6.62, 7.22, 10.12], "Hf19": [0.18, 4.45, 5.23], "N30": [0.5, 4.99, 9.41], "N31": [5.53, 10.05, 10.65], "N33": [0.36, 6.59, 5.11], "N37": [10.28, 7.59, 7.29], "O46": [10.36, 1.98, 8.72], "O49": [7.22, 5.2, 10.81], "O56": [9.14, 3.98, 11.9], "O61": [9.52, 10.38, 8.72], "O64": [8.9, 2.05, 2.16], "O66": [8.62, 6.49, 9.34], "O67": [0.79, 4.55, 0.76], "O68": [8.85, 5.18, 3.19], "O70": [9.72, 6.35, 0.08], "O71": [10.95, 8.31, 10.39], "O73": [0.75, 2.68, 6.06], "O76": [5.09, 7.9, 8.92], "O81": [7.45, 7.88, 7.65], "O87": [1.03, 0.38, 8.53], "O88": [-0.06, 7.37, 2.14], "O89": [4.01, 0.26, 1.04], "Si95": [10.65, 0.53, 8.04], "Si98": [1.5, 4.95, 10.85], "Si99": [10.33, 7.53, 5.55], "Si100": [8.96, 5.07, 10.62], "Ta110": [10.09, 3.83, 8.68]}}]}